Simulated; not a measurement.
{"formula": "MoSeS", "space_group": "P6_3mc", "property": "point defect", "of": {"defect": "N on Se's site"}, "method": {"name": "HSE06 supercell at one k-point, with the atoms held where r²SCAN+rVV10 left them after a search in PBEsol, and corrected for its size", "program": "VASP 6.6.1, with our DFT code for the band gap and the permittivities, and pydefect 0.10.1 for the correction", "known_error": "Only two deep acceptors' levels were checked, which were 0.06 and 0.13 eV deeper than measured."}, "notes": ["Charges from +1 to −1 were calculated, in a supercell of 54 atoms whose images lie 9.7 Å apart. There, at one mean-value k-point, away from Γ, VASP relaxed six defect structures with PBEsol, and then, with r²SCAN+rVV10, the best at each charge that the defect held. A relaxation stops, often at its first step in the second functional, once it is predicted to gain under 4 meV more in the first or 8 meV in the second, and that gain is counted. One that runs out of steps may have up to 50 meV left. The size correction (after Kumagai and Oba) uses a static permittivity of 6.4 to 15.8 by axis.", "Only the nearest neighbours are listed, so longer bonds may be left out."], "caution": "Some of these results are doubtful; see the notes after them.", "values": {"host_band_gap_eV": 1.36, "stable_charges": [0, -1], "transition_levels": [{"charges": "0/-1", "above_valence_band_eV": null, "below_conduction_band_eV": null}]}, "structure": {"cell": {"a": 3.238, "c": 12.733}, "sites": [["Mo", "2b", "1/3", "2/3", 0], ["Se", "2b", "1/3", "2/3", 0.367], ["S", "2b", "1/3", "2/3", 0.6195]], "relaxed_in": "r²SCAN+rVV10", "starting_structure": "a calculated one from the Open Quantum Materials Database"}, "ground_state": {"method": "r²SCAN+rVV10", "program": "our DFT code", "energy_above_hull_meV_per_atom": 6, "magnetic_order": "none"}, "notes_on_the_results": {"notes": ["VASP then ran HSE06 on two of the defect's structures and on the perfect cell, with the atoms held. Those are the states that were stable in r²SCAN or might become so, and the hybrid hasn't tested any other charge. The valence-band top is the perfect cell's highest level, moved by r²SCAN's step from its k-point to the true top, and the gap of 1.4 eV is HSE06's by our DFT code.", "A carrier is widely spread in the hybrid. In so small a cell its exchange with itself and the size correction then make its level too deep, so that isn't settled. In our tests such acceptors came out 0.15 to 0.35 eV deeper than measured.", "As the Fermi level rises through the gap, the defect's charge goes from 0 to −1. (0/−1) isn't settled, and came out 0.53 eV above the valence-band top and 0.83 eV below the conduction-band bottom. No positive state was found to be stable in the gap.", "Counting from the valence-band top, the study from r²SCAN+rVV10's energies, in the same gap, has (0/−1) at 0.26 eV.", "At a charge of −1, it has 3 Mo at 2.01 Å, where Se had 3 Mo at 2.52 Å, and lies 0.7 Å off the site. At a charge of 0, with one unpaired electron and 62% of the atoms' spin on two Mo and one N, it has 3 Mo at 2.00 Å, where Se had 3 Mo at 2.52 Å, and lies 0.7 Å off the site.", "At a charge of 0 a carrier has a wide orbital, which in so small a cell gains up to 0.13 eV too much by exchange with itself, so it may be bound that much less.", "The remaining notes are on the crystal's structure and ground state.", "At its size, the gap in r²SCAN+rVV10 is typically 20 to 40% too narrow, by our tests, and can be under half the real one."]}, "run_times": {"this_property": ["Our DFT code, r²SCAN single point, 2 runs (6 atoms): 5 s (98 k-points) and 7 s (432 k-points) on 4 vCPUs (AMD EPYC).", "Our DFT code, r²SCAN single point with band energies, 4 runs (6 atoms): from 6 s (243 k-points, bands at 4 k-points) to 13 s (300 k-points, bands at 124 k-points) on 4 vCPUs (AMD EPYC), summing to 35 s.", "Our DFT code, HSE06 single point with band energies (6 atoms, 243 k-points, bands at 1 k-point): 30 s on 16 vCPUs (AMD EPYC).", "Our DFT code, HSE06 single point (6 atoms, 243 k-points): 23 s on 16 vCPUs (AMD EPYC).", "Our DFT code, r²SCAN DFPT Γ-point phonons, permittivity and Born charges with their ground state (6 atoms, 243 k-points, further k-points of its own for the field's response): 23 s on 16 vCPUs (AMD EPYC).", "pydefect, finite-size charge corrections, 11 runs: 2 to 3 s each on 4 vCPUs (AMD EPYC), summing to 29 s.", "Its runs, timed or not, include those on the perfect crystal, and the semilocal search for the defect's structures."]}}